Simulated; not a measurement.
{"material": "amorphous Si₆₃Sc₂₉Al₈ oxynitride with 17% N", "family": "silicate, aluminate and oxynitride glasses", "design": {"Al": 8, "Mg": 0, "Sr": 0, "La": 0, "Y": 0, "Sc": 29, "Ta": 0, "Ti": 0, "nitrogen": 17}, "nominal_atomic_percent": {"Si": 23.57, "Sc": 10.85, "Al": 2.99, "O": 51.95, "N": 10.64}, "method": "A learned potential (a NEP fitted to r²SCAN) cooled 16 melts of about 400 atoms from 3939 K at 7 K/ps in LAMMPS. Anions were kept from pairing in the melts, and any percentage of N in the name is of the anions. The densities and neighbours are the potential's, at 300 K, over the 16 that stayed amorphous. The mean coordination counts the anions around a cation, which lie within 2.4 Å of Al, 2.75 Å of Sc and 2.1 Å of Si, or 0.1 Å more for nitrogen. The neighbours are counted in the same way. The rest are means over small cells, which the potential quenched faster. r²SCAN in the DFT code relaxed the atoms without spin, in a cell whose volume the potential had set, and HSE06 was run on the result. A gap lies between a cell's highest filled and lowest empty levels at Γ, so tail and defect states count. The formation energy is from the elements' crystals and O₂ and N₂ molecules, with no correction. The quench is many orders of magnitude faster than any real melt's, and the glass has no hydrogen or pores, so a deposited film may be denser or lighter. This composition may crystallise, unmix or lose nitrogen when it is really melted.", "check_against_measurements": {"summary": "This method's density was compared with 56 measurements on bulk silicate, aluminate and oxynitride glasses, of which 23 were new after the potential's last refit. It was 4% low on average and 11% low at worst, in the only glass with Ta, and a change between two glasses was off by 3.7% (root mean square). Only one glass had Ti, and every one with nitrogen also had Mg, Sr, Sc, Y or La. The number density is the same quantity over the known mean mass, so it has the same errors. No deposited film was compared, and nor was any gap, formation energy or coordination number.", "properties": {"density": {"bar": "met", "least_change_taken_as_resolved": "8%"}, "number density": {"bar": "met", "least_change_taken_as_resolved": "8%"}}}, "density_g_per_cm3": {"mean": 2.823, "standard_error": 0.011}, "atoms_per_nm3": {"mean": 76.9, "standard_error": 0.285}, "mean_coordination": {"mean": 4.496, "standard_error": 0.008}, "formation_energy_ev_per_atom": {"mean": -2.777, "standard_error": 0.014}, "r2scan_gap_ev": {"mean": 3.355, "standard_error": 0.194}, "hse06_gap_ev": {"mean": 4.566, "standard_error": 0.197}, "each_glass_density_g_per_cm3": [2.834, 2.723, 2.849, 2.785, 2.779, 2.84, 2.802, 2.868, 2.855, 2.892, 2.869, 2.838, 2.804, 2.784, 2.817, 2.83], "neighbours": {"Al": {"O": {"number": 3.474, "distance_angstrom": 1.804}, "N": {"number": 0.745, "distance_angstrom": 1.892}}, "Sc": {"O": {"number": 4.842, "distance_angstrom": 2.169}, "N": {"number": 0.801, "distance_angstrom": 2.248}}, "Si": {"O": {"number": 3.006, "distance_angstrom": 1.641}, "N": {"number": 0.997, "distance_angstrom": 1.716}}}, "small_cells": {"asked": 6, "relaxed": 6, "with_hse06": 6, "whose_relaxation_ended_early": 0, "with_crystalline_order": 0}, "run_times": ["a learned potential's quench at 7 K/ps in LAMMPS, 4 melts to a run, 4 runs (398 to 401 atoms): 4,934 to 5,042 s each on 4 vCPUs (AMD EPYC).", "a learned potential's quench of 6 small cells in LAMMPS (80 atoms): 306 s on 4 vCPUs (AMD EPYC).", "r²SCAN relaxation, 6 runs (78 to 80 atoms): 20 to 70 s each on 16 vCPUs (AMD EPYC, Intel Xeon).", "r²SCAN single point, 6 runs (78 to 80 atoms): 6 to 14 s each on 16 vCPUs (AMD EPYC, Intel Xeon).", "HSE06 single point, 6 runs (78 to 80 atoms): 14 to 27 s each on 16 vCPUs (AMD EPYC, Intel Xeon)."]}